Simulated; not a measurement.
{"formula": "Bi2S6O21", "space_group": "P-1", "property": "orbital make-up of the electronic states", "method": {"name": "r²SCAN+rVV10, with Löwdin's projections of the states", "program": "our DFT code", "known_error": "In our tests on 61 crystals, our DFT code and VASP agreed within 0.05 eV on a centre and 1 point on a share nine times in ten, but another choice of orbitals often changes a share by 10 to 60% of itself, and typically moves a centre by 0.1 eV, or by 0.3 for an early metal's d and 0.7 for a metal's p."}, "notes": ["Our DFT code projects the states on free atoms' orbitals, made orthogonal by Löwdin's method, and our own script averages over energy, so counts and shares are approximate.", "A shell's centre is the mean energy of the middle 80% of its filled states, over all its element's atoms, and its marks are the means around their 10% and 90% points. Its count includes its share of the bonds, so a formally empty shell has one too.", "Energies are from the valence-band top, and states are counted down to −12 eV, or −17 for Bi 6s. A shell may have gaps between its marks, so its centre is a mean and needn't be a level. Weight in a distant band can pull a mark far out, and the centre too.", "The shares of the highest filled and the lowest empty state are means over any states that are degenerate with them. Those within 0.3 eV can differ, since a flatter band nearby can outweigh that state.", "The rest of the states lies in shells that aren't named, such as most elements' outer s, or in no orbital, as between the atoms.", "These states are calculated without spin–orbit coupling, which would split Bi 6p.", "The remaining notes are on the crystal's structure and ground state.", "A crystal with this formula and space group has been made, but this one began from another, predicted structure, and needn't have the same arrangement of atoms.", "Without spin–orbit coupling, a wide gap in r²SCAN+rVV10 of an oxide of Bi is typically within about 10% of the measured edge of absorption.", "With spin–orbit coupling a gap in r²SCAN+rVV10 is usually too narrow, so it needn't be nearer the real one than the gap without."], "caution": "Some of these results are doubtful; see the notes after them.", "structure": {"cell": {"a": 6.54, "b": 10.185, "c": 11.474, "alpha": 91.13, "beta": 97.35, "gamma": 94.39}, "sites": [["Bi", "2i", 0.0906, 0.0944, 0.2668], ["Bi", "2i", 0.3416, 0.4136, 0.7239], ["S", "2i", 0.0838, 0.8098, 0.4493], ["S", "2i", 0.1296, 0.446, 0.2349], ["S", "2i", 0.1658, 0.1698, 0.9296], ["S", "2i", 0.2218, 0.6736, 0.9089], ["S", "2i", 0.4247, 0.0672, 0.7746], ["S", "2i", 0.4673, 0.702, 0.5419], ["O", "2i", 0.0169, 0.5118, 0.6894], ["O", "2i", -0.0118, 0.0975, 0.8615], ["O", "2i", 0.0052, 0.4216, 0.1068], ["O", "2i", 0.029, 0.7978, 0.5672], ["O", "2i", 0.0706, 0.2474, 0.6423], ["O", "2i", 0.166, 0.9414, 0.4234], ["O", "2i", 0.1878, 0.7776, 0.8245], ["O", "2i", 0.1698, 0.165, 0.0545], ["O", "2i", 0.2127, 0.3225, 0.2698], ["O", "2i", 0.2107, 0.302, 0.8885], ["O", "2i", 0.2477, 0.7121, 0.0296], ["O", "2i", 0.2681, 0.7153, 0.4406], ["O", "2i", 0.2396, 0.0076, 0.7032], ["O", "2i", 0.2905, 0.5474, 0.2191], ["O", "2i", 0.3686, 0.5831, 0.8756], ["O", "2i", 0.381, 0.6272, 0.6325], ["O", "2i", 0.4115, 0.0191, 0.2044], ["O", "2i", 0.364, 0.0869, 0.9072], ["O", "2i", 0.4058, 0.3741, 0.5253], ["O", "2i", 0.4472, 0.1668, 0.4233], ["O", "2i", 0.5107, 0.803, 0.2637]], "relaxed_in": "r²SCAN+rVV10", "starting_structure": "a calculated one from the Alexandria database"}, "values": {"filled_shells": {"Bi 6s": {"electrons_per_atom": 1.9, "centre_eV": -7.78, "lower_mark_eV": -11.1, "upper_mark_eV": -1.5}, "Bi 6p": {"electrons_per_atom": 1.1, "centre_eV": -5.94, "lower_mark_eV": -8.7, "upper_mark_eV": -1.8}, "S 3p": {"electrons_per_atom": 1.3, "centre_eV": -6.42, "lower_mark_eV": -10.8, "upper_mark_eV": -3.1}, "O 2p": {"electrons_per_atom": 4.8, "centre_eV": -3.01, "lower_mark_eV": -7.4, "upper_mark_eV": -0.5}}, "shares_within_0.3_eV_of_the_valence_band_top_percent": {"O 2p": 96, "Bi 6s": 2, "the rest": 1}, "shares_within_0.3_eV_of_the_conduction_band_bottom_percent": {"Bi 6p": 64, "O 2p": 10, "S 3p": 6, "the rest": 20}, "shares_of_the_highest_filled_state_percent": {"O 2p": 93, "Bi 6s": 5, "the rest": 1}, "shares_of_the_lowest_empty_state_percent": {"Bi 6p": 63, "O 2p": 10, "S 3p": 5, "the rest": 21}}, "ground_state": {"method": "r²SCAN+rVV10", "program": "our DFT code", "energy_above_hull_meV_per_atom": 0, "magnetic_order": "none"}, "notes_on_the_results": {"notes": ["What a shell has below the lowest energy that is counted, as in the 2s bands of N, O and F, is left out, so its count can be short. That limit may run through a band here, so the marks and centres of S 3p may depend on it.", "The remaining notes are on the crystal's structure and ground state.", "The crystal's relaxation moved far from the starting structure.", "The crystal's strongest bonds, judged by their lengths, formed layers before its relaxation, and now form a three-dimensional network.", "The ground state's band edges weren't searched for again with spin–orbit coupling, so its gap with that may be too wide."]}, "run_times": {"this_property": ["Our DFT code, r²SCAN+rVV10 single point with density of states (58 atoms, 36 k-points, 270-point k-mesh for the density of states): 5.2 min on 16 vCPUs (AMD EPYC)."]}}